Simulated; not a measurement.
{"formula": "BaAgAu2Ga", "space_group": "I-4m2", "property": "plasma frequency and Fermi velocity", "method": {"name": "r²SCAN", "program": "The DFT code and BoltzTraP2 26.3.1", "known_error": "In our tests on 28 metals, its plasma frequencies missed the measured ones by 13% in the median and were mostly too high, most of all in the magnets Fe and FeSn, at 1.7 and 2.6 times the measured."}, "notes": ["BoltzTraP2 interpolated the bands from 161 irreducible k-points. The sums over the Fermi surface are at 300 K, without spin–orbit coupling. The plasma frequency is Drude's, unscreened. All electrons are taken to have one mean free path λ, which isn't calculated. Correlations that make electrons heavier are left out."], "values": {"plasma_frequency_eV": 4.92, "rms_fermi_velocity_1e5_m_per_s": 7.68, "resistivity_times_mean_free_path_1e-16_ohm_m2": 16.1, "lowest_plasma_frequency_eV": 3.84, "highest_plasma_frequency_eV": 5.38, "resistivity_times_mean_free_path_along_best_axis_1e-16_ohm_m2": 13.5, "resistivity_times_mean_free_path_along_worst_axis_1e-16_ohm_m2": 26.5}, "structure": {"cell": {"a": 4.506, "c": 11.75}, "sites": [["Ba", "2a", 0, 0, 0], ["Ag", "2c", 0, 0.5, 0.25], ["Au", "4e", 0, 0, 0.3809], ["Ga", "2d", 0, 0.5, 0.75]], "relaxed_in": "r²SCAN", "starting_structure": "a calculated one from the Alexandria database"}, "ground_state": {"method": "r²SCAN", "program": "dft", "energy_above_hull_meV_per_atom": 68, "magnetic_order": "none"}, "notes_on_the_results": {"notes": ["The plasma frequency is 5.38 eV in the ab plane and 3.84 along c, with a root mean square of 4.92. On their own k-mesh, these sums have 0.37 states per eV and atom at the Fermi level.", "The resistivity times λ is 13.5 × 10⁻¹⁶ Ω m² in the ab plane and 26.5 along c, with a harmonic mean of 16.1."]}, "run_times": {"this_property": ["r²SCAN single point with band energies, 3 runs (5 atoms, 400 k-points): from 16 s (bands at 66 k-points) to 40 s (bands at 320 k-points) on 4 vCPUs (AMD EPYC), summing to 83 s.", "BoltzTraP2, band interpolation and Boltzmann transport, 2 runs (5 atoms, 4 bands): 12 s (66 irreducible k-points) and 14 s (161 irreducible k-points) on 4 vCPUs (AMD EPYC).", "Together these used 7.3 vCPU-minutes."]}}